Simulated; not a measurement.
{"series": "A radical breaks one of a surface atom's bonds (the etchant: F; the surface: Si(100)-(2×1), with one Cl on each dimer atom; the site: 1; the atom's end groups at first: Cl; the atom that the radical attacks: the reacting one; the kind of bond: one to the solid; the earlier steps' gas: Cl₂)", "what_changes": "the number of earlier steps on that atom", "about": "These values are gathered from the members' own records, and the series may have further members that aren't given here. A pair of members is compared in the methods that have both. The methods disagree on it if two put it in opposite orders, each by more than any stated margin, and it's otherwise too close to tell if one is within that margin. Signs are counted likewise. A percentage is null where the mean size is within the margin. Agreement between methods doesn't show that they're right.", "quantities": [{"quantity": "the largest rise on the whole way from the reactants to the products, any desorption included, in eV", "methods_and_checks": [{"for": ["0, (*Si)₂(*SiCl)SiCl, bond to *SiCl (a dimer bond)", "1, (*Si)₂SiCl₂, bond to *Si (a back bond)"], "about": "Plane-wave PAW DFT on slabs in the DFT code, with no zero-point terms. A learned potential proposed the structures, r²SCAN+rVV10 converged them, and any other method is a single point on those. For five abstractions of H from silanes and germane by H or Br atoms in the gas, whose measured activation energies are 0.03 to 0.22 eV, r²SCAN+rVV10 and HSE06-D3(BJ) gave no barrier, and CCSD(T) on r²SCAN+rVV10's paths was 67% too low, so all missed our mark. The highest step of one atom's removal didn't predict the measured activation energies of eight whole etches of Si and SiO₂, and missed our mark. Three of those, all by halogens or their atoms, had a stage for which no path to a stable product was found, and the other five were off by 0.8 eV on average (about 80%). RPBE has no dispersion term, so can put a state that dispersion binds, as it does a large adsorbed molecule, far too high. The methods' agreement is therefore also counted without it. A value “on a cluster” is a hybrid's on the slab, corrected to the named method on a cluster that is cut from it, and so isn't independent of that hybrid's."}, {"for": ["2, (*Si)SiCl₃, bond to *Si (a back bond)"], "about": "Plane-wave PAW DFT on slabs in the DFT code, with no zero-point terms. A learned potential proposed the structures, r²SCAN+rVV10 converged them, and any other method is a single point on those. For five abstractions of H from silanes and germane by H or Br atoms in the gas, whose measured activation energies are 0.03 to 0.22 eV, r²SCAN+rVV10 and HSE06-D3(BJ) gave no barrier, and CCSD(T) on r²SCAN+rVV10's paths was 67% too low, so all missed our mark. The highest step of one atom's removal didn't predict the measured activation energies of eight whole etches of Si and SiO₂, and missed our mark. Three of those, all by halogens or their atoms, had a stage for which no path to a stable product was found, and the other five were off by 0.8 eV on average (about 80%). RPBE has no dispersion term, so can put a state that dispersion binds, as it does a large adsorbed molecule, far too high. The methods' agreement is therefore also counted without it."}], "members": [{"member": "0, (*Si)₂(*SiCl)SiCl, bond to *SiCl (a dimer bond)", "note": "No saddle was found. Its own record lists a doubt. A search for the etchant's first reaction there has a record of its own. Its path was found by leading the etchant in along one line, and a free one may react elsewhere first.", "r²SCAN+rVV10": 0.0}, {"member": "1, (*Si)₂SiCl₂, bond to *Si (a back bond)", "note": "A path with no barrier was found. The rise from the adsorbed complex is unknown. A search for the etchant's first reaction there has a record of its own. Its layer is crowded, and the value includes that strain or its relief. Its path was found by leading the etchant in along one line, and a free one may react elsewhere first."}, {"member": "2, (*Si)SiCl₃, bond to *Si (a back bond)", "note": "No saddle was found. Its own record lists a doubt. Earlier steps left its group in a pit, and the value includes the relief of any strain there. Its layer is crowded, and the value includes that strain or its relief. Its path was found by leading the etchant in along one line, and a free one may react elsewhere first.", "r²SCAN+rVV10": 0.31, "HSE06-D3(BJ)": 0.39, "rev-vdW-DF2": 0.29, "RPBE": 0.0}]}, {"quantity": "the reaction energy, in eV", "methods_and_checks": [{"for": ["0, (*Si)₂(*SiCl)SiCl, bond to *SiCl (a dimer bond)", "1, (*Si)₂SiCl₂, bond to *Si (a back bond)"], "about": "Plane-wave PAW DFT on slabs in the DFT code, with no zero-point terms. A learned potential proposed the structures, r²SCAN+rVV10 converged them, and any other method is a single point on those. For five abstractions of H from silanes and germane by H or Br atoms in the gas, whose measured activation energies are 0.03 to 0.22 eV, r²SCAN+rVV10 and HSE06-D3(BJ) gave no barrier, and CCSD(T) on r²SCAN+rVV10's paths was 67% too low, so all missed our mark. The highest step of one atom's removal didn't predict the measured activation energies of eight whole etches of Si and SiO₂, and missed our mark. Three of those, all by halogens or their atoms, had a stage for which no path to a stable product was found, and the other five were off by 0.8 eV on average (about 80%). RPBE has no dispersion term, so can put a state that dispersion binds, as it does a large adsorbed molecule, far too high. The methods' agreement is therefore also counted without it. A value “on a cluster” is a hybrid's on the slab, corrected to the named method on a cluster that is cut from it, and so isn't independent of that hybrid's."}, {"for": ["2, (*Si)SiCl₃, bond to *Si (a back bond)"], "about": "Plane-wave PAW DFT on slabs in the DFT code, with no zero-point terms. A learned potential proposed the structures, r²SCAN+rVV10 converged them, and any other method is a single point on those. For five abstractions of H from silanes and germane by H or Br atoms in the gas, whose measured activation energies are 0.03 to 0.22 eV, r²SCAN+rVV10 and HSE06-D3(BJ) gave no barrier, and CCSD(T) on r²SCAN+rVV10's paths was 67% too low, so all missed our mark. The highest step of one atom's removal didn't predict the measured activation energies of eight whole etches of Si and SiO₂, and missed our mark. Three of those, all by halogens or their atoms, had a stage for which no path to a stable product was found, and the other five were off by 0.8 eV on average (about 80%). RPBE has no dispersion term, so can put a state that dispersion binds, as it does a large adsorbed molecule, far too high. The methods' agreement is therefore also counted without it."}], "members": [{"member": "0, (*Si)₂(*SiCl)SiCl, bond to *SiCl (a dimer bond)", "note": "Its own record lists a doubt. A search for the etchant's first reaction there has a record of its own.", "r²SCAN+rVV10": -3.79, "CCSD(T) on a cluster": -3.61, "HSE06-D3(BJ)": -3.56, "rev-vdW-DF2": -3.87, "RPBE": -3.21, "ωB97M-V on a cluster": -3.68}, {"member": "1, (*Si)₂SiCl₂, bond to *Si (a back bond)", "note": "Its own record lists a doubt. A search for the etchant's first reaction there has a record of its own. Its layer is crowded, and the value includes that strain or its relief.", "r²SCAN+rVV10": -4.94, "HSE06-D3(BJ)": -4.64, "rev-vdW-DF2": -4.87, "RPBE": -4.45, "ωB97M-V on a cluster": -4.77}, {"member": "2, (*Si)SiCl₃, bond to *Si (a back bond)", "note": "Its own record lists a doubt. Earlier steps left its group in a pit, and the value includes the relief of any strain there. Its layer is crowded, and the value includes that strain or its relief.", "r²SCAN+rVV10": -6.43, "HSE06-D3(BJ)": -6.03, "rev-vdW-DF2": -6.37, "RPBE": -7.89}], "agreement": {"margin": 0.03, "all methods but CCSD(T) on a cluster and RPBE and ωB97M-V on a cluster": {"on_each_member's_sign": {"agree": 3, "disagree": 0}, "on_each_pair's_order": {"agree": 3, "disagree": 0}}, "all methods": {"on_each_member's_sign": {"agree": 3, "disagree": 0}, "on_each_pair's_order": {"agree": 3, "disagree": 0}}, "HSE06-D3(BJ) against r²SCAN+rVV10": {"on_each_member's_sign": {"agree": 3, "disagree": 0}, "on_each_pair's_order": {"agree": 3, "disagree": 0}, "mean_difference": 0.31, "mean_absolute_difference_as_percent_of_the_mean_size": 6.1, "mean_absolute_difference_in_changes_between_members_as_percent_of_their_mean_size": 6.4}, "rev-vdW-DF2 against r²SCAN+rVV10": {"on_each_member's_sign": {"agree": 3, "disagree": 0}, "on_each_pair's_order": {"agree": 3, "disagree": 0}, "mean_difference": 0.0167, "mean_absolute_difference_as_percent_of_the_mean_size": 1.4, "mean_absolute_difference_in_changes_between_members_as_percent_of_their_mean_size": 5.7}, "RPBE against r²SCAN+rVV10": {"on_each_member's_sign": {"agree": 3, "disagree": 0}, "on_each_pair's_order": {"agree": 3, "disagree": 0}, "mean_difference": -0.13, "mean_absolute_difference_as_percent_of_the_mean_size": 16.7, "mean_absolute_difference_in_changes_between_members_as_percent_of_their_mean_size": 77.3}, "ωB97M-V on a cluster against r²SCAN+rVV10": {"on_each_member's_sign": {"agree": 2, "disagree": 0}, "on_each_pair's_order": {"agree": 1, "disagree": 0}, "mean_difference": 0.14, "mean_absolute_difference_as_percent_of_the_mean_size": 3.2, "mean_absolute_difference_in_changes_between_members_as_percent_of_their_mean_size": 5.2}}}]}